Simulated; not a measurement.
{"series": "A molecule parts over two of the surface's atoms (the proton's relay: none; the surface: a free monolayer of MoS₂, with one top S in 16 missing; the atoms to which its halves are drawn: Mo and S)", "what_changes": "the etchant", "about": "These values are gathered from the members' own records, and the series may have further members that aren't given here. A pair of members is compared in the methods that have both. The methods disagree on it if two put it in opposite orders, each by more than any stated margin, and it's otherwise too close to tell if one is within that margin. Signs are counted likewise. A percentage is null where the mean size is within the margin. Agreement between methods doesn't show that they're right.", "quantities": [{"quantity": "the barrier from the lowest earlier minimum on the surface to the saddle, in eV", "methods_and_checks": ["Plane-wave PAW DFT on slabs in the DFT code, with no zero-point terms. A learned potential proposed the structures, r²SCAN+rVV10 converged them, and any other method is a single point on those. This sort of step hasn't been checked against measurements. Where 17 saddles from the same search were set against experiments, mostly for small molecules on silicon and metals, r²SCAN+rVV10's energy from the gas was off by 0.38 eV on average (70% of their mean size), and too low in 16. RPBE has no dispersion term, so can put a state that dispersion binds, as it does a large adsorbed molecule, far too high. The methods' agreement is therefore also counted without it."], "members": [{"member": "HBr", "r²SCAN+rVV10": 0.54, "HSE06-D3(BJ)": 0.63, "rev-vdW-DF2": 0.48, "RPBE": 0.81}, {"member": "HCl", "r²SCAN+rVV10": 0.7, "HSE06-D3(BJ)": 0.78, "rev-vdW-DF2": 0.64, "RPBE": 1.01}], "agreement": {"margin": 0.03, "all methods but RPBE": {"on_each_member's_sign": {"agree": 2, "disagree": 0}, "on_each_pair's_order": {"agree": 1, "disagree": 0}}, "all methods": {"on_each_member's_sign": {"agree": 2, "disagree": 0}, "on_each_pair's_order": {"agree": 1, "disagree": 0}}, "HSE06-D3(BJ) against r²SCAN+rVV10": {"on_each_member's_sign": {"agree": 2, "disagree": 0}, "on_each_pair's_order": {"agree": 1, "disagree": 0}, "mean_difference": 0.085, "mean_absolute_difference_as_percent_of_the_mean_size": 13.7, "mean_absolute_difference_in_changes_between_members_as_percent_of_their_mean_size": 6.2}, "rev-vdW-DF2 against r²SCAN+rVV10": {"on_each_member's_sign": {"agree": 2, "disagree": 0}, "on_each_pair's_order": {"agree": 1, "disagree": 0}, "mean_difference": -0.06, "mean_absolute_difference_as_percent_of_the_mean_size": 9.7, "mean_absolute_difference_in_changes_between_members_as_percent_of_their_mean_size": 0.0}, "RPBE against r²SCAN+rVV10": {"on_each_member's_sign": {"agree": 2, "disagree": 0}, "on_each_pair's_order": {"agree": 1, "disagree": 0}, "mean_difference": 0.29, "mean_absolute_difference_as_percent_of_the_mean_size": 46.8, "mean_absolute_difference_in_changes_between_members_as_percent_of_their_mean_size": 25.0}}}, {"quantity": "the largest rise on the whole way from the reactants to the products, any desorption included, in eV", "methods_and_checks": ["Plane-wave PAW DFT on slabs in the DFT code, with no zero-point terms. A learned potential proposed the structures, r²SCAN+rVV10 converged them, and any other method is a single point on those. This sort of step hasn't been checked against measurements. Where 17 saddles from the same search were set against experiments, mostly for small molecules on silicon and metals, r²SCAN+rVV10's energy from the gas was off by 0.38 eV on average (70% of their mean size), and too low in 16. RPBE has no dispersion term, so can put a state that dispersion binds, as it does a large adsorbed molecule, far too high. The methods' agreement is therefore also counted without it."], "members": [{"member": "HBr", "r²SCAN+rVV10": 0.54, "HSE06-D3(BJ)": 0.63, "rev-vdW-DF2": 0.48, "RPBE": 0.94}, {"member": "HCl", "r²SCAN+rVV10": 0.7, "HSE06-D3(BJ)": 0.78, "rev-vdW-DF2": 0.64, "RPBE": 1.12}], "agreement": {"margin": 0.03, "all methods but RPBE": {"on_each_member's_sign": {"agree": 2, "disagree": 0}, "on_each_pair's_order": {"agree": 1, "disagree": 0}}, "all methods": {"on_each_member's_sign": {"agree": 2, "disagree": 0}, "on_each_pair's_order": {"agree": 1, "disagree": 0}}, "HSE06-D3(BJ) against r²SCAN+rVV10": {"on_each_member's_sign": {"agree": 2, "disagree": 0}, "on_each_pair's_order": {"agree": 1, "disagree": 0}, "mean_difference": 0.085, "mean_absolute_difference_as_percent_of_the_mean_size": 13.7, "mean_absolute_difference_in_changes_between_members_as_percent_of_their_mean_size": 6.2}, "rev-vdW-DF2 against r²SCAN+rVV10": {"on_each_member's_sign": {"agree": 2, "disagree": 0}, "on_each_pair's_order": {"agree": 1, "disagree": 0}, "mean_difference": -0.06, "mean_absolute_difference_as_percent_of_the_mean_size": 9.7, "mean_absolute_difference_in_changes_between_members_as_percent_of_their_mean_size": 0.0}, "RPBE against r²SCAN+rVV10": {"on_each_member's_sign": {"agree": 2, "disagree": 0}, "on_each_pair's_order": {"agree": 1, "disagree": 0}, "mean_difference": 0.41, "mean_absolute_difference_as_percent_of_the_mean_size": 66.1, "mean_absolute_difference_in_changes_between_members_as_percent_of_their_mean_size": 12.5}}}, {"quantity": "the saddle's energy from the gas, in eV", "methods_and_checks": ["Plane-wave PAW DFT on slabs in the DFT code, with no zero-point terms. A learned potential proposed the structures, r²SCAN+rVV10 converged them, and any other method is a single point on those. This sort of step hasn't been checked against measurements. Where 17 saddles from the same search were set against experiments, mostly for small molecules on silicon and metals, r²SCAN+rVV10's energy from the gas was off by 0.38 eV on average (70% of their mean size), and too low in 16. RPBE has no dispersion term, so can put a state that dispersion binds, as it does a large adsorbed molecule, far too high. The methods' agreement is therefore also counted without it."], "members": [{"member": "HBr", "r²SCAN+rVV10": 0.27, "HSE06-D3(BJ)": 0.22, "rev-vdW-DF2": 0.23, "RPBE": 0.94}, {"member": "HCl", "r²SCAN+rVV10": 0.46, "HSE06-D3(BJ)": 0.44, "rev-vdW-DF2": 0.41, "RPBE": 1.12}], "agreement": {"margin": 0.03, "all methods but RPBE": {"on_each_member's_sign": {"agree": 2, "disagree": 0}, "on_each_pair's_order": {"agree": 1, "disagree": 0}}, "all methods": {"on_each_member's_sign": {"agree": 2, "disagree": 0}, "on_each_pair's_order": {"agree": 1, "disagree": 0}}, "HSE06-D3(BJ) against r²SCAN+rVV10": {"on_each_member's_sign": {"agree": 2, "disagree": 0}, "on_each_pair's_order": {"agree": 1, "disagree": 0}, "mean_difference": -0.035, "mean_absolute_difference_as_percent_of_the_mean_size": 9.6, "mean_absolute_difference_in_changes_between_members_as_percent_of_their_mean_size": 15.8}, "rev-vdW-DF2 against r²SCAN+rVV10": {"on_each_member's_sign": {"agree": 2, "disagree": 0}, "on_each_pair's_order": {"agree": 1, "disagree": 0}, "mean_difference": -0.045, "mean_absolute_difference_as_percent_of_the_mean_size": 12.3, "mean_absolute_difference_in_changes_between_members_as_percent_of_their_mean_size": 5.3}, "RPBE against r²SCAN+rVV10": {"on_each_member's_sign": {"agree": 2, "disagree": 0}, "on_each_pair's_order": {"agree": 1, "disagree": 0}, "mean_difference": 0.665, "mean_absolute_difference_as_percent_of_the_mean_size": 182.2, "mean_absolute_difference_in_changes_between_members_as_percent_of_their_mean_size": 5.3}}}, {"quantity": "the adsorption energy, in eV", "methods_and_checks": ["Plane-wave PAW DFT on slabs in the DFT code, with no zero-point terms. A learned potential proposed the structures, r²SCAN+rVV10 converged them, and any other method is a single point on those. This sort of step hasn't been checked against measurements. Where 17 saddles from the same search were set against experiments, mostly for small molecules on silicon and metals, r²SCAN+rVV10's energy from the gas was off by 0.38 eV on average (70% of their mean size), and too low in 16. RPBE has no dispersion term, so can put a state that dispersion binds, as it does a large adsorbed molecule, far too high. The methods' agreement is therefore also counted without it."], "members": [{"member": "HBr", "r²SCAN+rVV10": -0.27, "HSE06-D3(BJ)": -0.41, "rev-vdW-DF2": -0.26, "RPBE": 0.13}, {"member": "HCl", "r²SCAN+rVV10": -0.24, "HSE06-D3(BJ)": -0.34, "rev-vdW-DF2": -0.23, "RPBE": 0.11}], "agreement": {"margin": 0.03, "all methods but RPBE": {"on_each_member's_sign": {"agree": 2, "disagree": 0}, "on_each_pair's_order": {"agree": 0, "disagree": 0, "too_close_to_tell": 1}}, "all methods": {"on_each_member's_sign": {"agree": 0, "disagree": 2}, "on_each_pair's_order": {"agree": 0, "disagree": 0, "too_close_to_tell": 1}}, "HSE06-D3(BJ) against r²SCAN+rVV10": {"on_each_member's_sign": {"agree": 2, "disagree": 0}, "on_each_pair's_order": {"agree": 0, "disagree": 0, "too_close_to_tell": 1}, "mean_difference": -0.12, "mean_absolute_difference_as_percent_of_the_mean_size": 47.1, "mean_absolute_difference_in_changes_between_members_as_percent_of_their_mean_size": 133.3}, "rev-vdW-DF2 against r²SCAN+rVV10": {"on_each_member's_sign": {"agree": 2, "disagree": 0}, "on_each_pair's_order": {"agree": 0, "disagree": 0, "too_close_to_tell": 1}, "mean_difference": 0.01, "mean_absolute_difference_as_percent_of_the_mean_size": 3.9, "mean_absolute_difference_in_changes_between_members_as_percent_of_their_mean_size": 0.0}, "RPBE against r²SCAN+rVV10": {"on_each_member's_sign": {"agree": 0, "disagree": 2}, "on_each_pair's_order": {"agree": 0, "disagree": 0, "too_close_to_tell": 1}, "mean_difference": 0.375, "mean_absolute_difference_as_percent_of_the_mean_size": 147.1, "mean_absolute_difference_in_changes_between_members_as_percent_of_their_mean_size": 166.7}}}, {"quantity": "the reaction energy, in eV", "methods_and_checks": ["Plane-wave PAW DFT on slabs in the DFT code, with no zero-point terms. A learned potential proposed the structures, r²SCAN+rVV10 converged them, and any other method is a single point on those. This sort of step hasn't been checked against measurements. Where 17 saddles from the same search were set against experiments, mostly for small molecules on silicon and metals, r²SCAN+rVV10's energy from the gas was off by 0.38 eV on average (70% of their mean size), and too low in 16. RPBE has no dispersion term, so can put a state that dispersion binds, as it does a large adsorbed molecule, far too high. The methods' agreement is therefore also counted without it."], "members": [{"member": "HBr", "note": "Its path ends as Br (on 1 Mo) + H (on 2 Mo).", "r²SCAN+rVV10": -0.2, "HSE06-D3(BJ)": -0.48, "rev-vdW-DF2": -0.23, "RPBE": 0.65}, {"member": "HCl", "note": "Its path ends as Cl (on 1 Mo) + H (on 2 Mo).", "r²SCAN+rVV10": -0.07, "HSE06-D3(BJ)": -0.25, "rev-vdW-DF2": -0.1, "RPBE": 0.77}], "agreement": {"margin": 0.03, "all methods but RPBE": {"on_each_member's_sign": {"agree": 2, "disagree": 0}, "on_each_pair's_order": {"agree": 1, "disagree": 0}}, "all methods": {"on_each_member's_sign": {"agree": 0, "disagree": 2}, "on_each_pair's_order": {"agree": 1, "disagree": 0}}, "HSE06-D3(BJ) against r²SCAN+rVV10": {"on_each_member's_sign": {"agree": 2, "disagree": 0}, "on_each_pair's_order": {"agree": 1, "disagree": 0}, "mean_difference": -0.23, "mean_absolute_difference_as_percent_of_the_mean_size": 170.4, "mean_absolute_difference_in_changes_between_members_as_percent_of_their_mean_size": 76.9}, "rev-vdW-DF2 against r²SCAN+rVV10": {"on_each_member's_sign": {"agree": 2, "disagree": 0}, "on_each_pair's_order": {"agree": 1, "disagree": 0}, "mean_difference": -0.03, "mean_absolute_difference_as_percent_of_the_mean_size": 22.2, "mean_absolute_difference_in_changes_between_members_as_percent_of_their_mean_size": 0.0}, "RPBE against r²SCAN+rVV10": {"on_each_member's_sign": {"agree": 0, "disagree": 2}, "on_each_pair's_order": {"agree": 1, "disagree": 0}, "mean_difference": 0.845, "mean_absolute_difference_as_percent_of_the_mean_size": 625.9, "mean_absolute_difference_in_changes_between_members_as_percent_of_their_mean_size": 7.7}}}]}